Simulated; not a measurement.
{"formula": "MgCdSnF6", "space_group": "P312", "property": "electric field gradients and quadrupole couplings", "method": {"name": "r²SCAN", "program": "dft", "known_error": "In our tests on 74 crystals, 83 quadrupole couplings of various elements lay typically 10% from the measured ones, and within 25% four times in five, though small ones can be far off."}, "notes": ["The gradients are for atoms at rest. Vzz is the tensor's principal value of largest size. A coupling is the size of eQVzz/h, for the isotope's tabulated quadrupole moment Q (Stone, IAEA, INDC(NDS)-0833, 2021).", "Spin–orbit coupling is left out, which can move the gradients at and beside Sn. In our tests it moved some heavy elements' by next to nothing, and Bi's in Bi₂Se₃ by over half.", "The remaining notes are on the crystal's structure and ground state.", "The gap of a halide in r²SCAN is typically 25 to 35% too narrow, by our tests."], "values": {"sites": {"Mg": {"Vzz_1e21_V_per_m2": 0.26, "asymmetry": 0.0, "Vzz_axis": "along c", "isotope": "25Mg", "quadrupole_coupling_size_MHz": 1.25, "highest_NQR_line_MHz": 0.375}, "Cd": {"Vzz_1e21_V_per_m2": 5.91, "asymmetry": 0.0}, "Sn": {"Vzz_1e21_V_per_m2": -0.24, "asymmetry": 0.0}, "F": {"Vzz_1e21_V_per_m2": -5.4, "asymmetry": 0.46}}}, "structure": {"cell": {"a": 5.576, "c": 4.958}, "sites": [["Mg", "1a", 0, 0, 0], ["Cd", "1c", "1/3", "2/3", 0], ["Sn", "1f", "2/3", "1/3", 0.5], ["F", "6l", 0.0061, 0.3023, 0.7779]], "relaxed_in": "r²SCAN", "starting_structure": "a calculated one from the Alexandria database"}, "ground_state": {"method": "r²SCAN", "program": "dft", "energy_above_hull_meV_per_atom": 91, "magnetic_order": "none"}, "run_times": {"this_property": ["r²SCAN single point with electric field gradients (9 atoms, 324 k-points): 17 s on 4 vCPUs (Intel Xeon)."]}}